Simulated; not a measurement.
{"formula": "BaSrAu2", "space_group": "Amm2", "property": "plasma frequency and Fermi velocity", "method": {"name": "r²SCAN", "program": "The DFT code and BoltzTraP2 26.3.1", "known_error": "In our tests on 28 metals, its plasma frequencies missed the measured ones by 13% in the median and were mostly too high, most of all in the magnets Fe and FeSn, at 1.7 and 2.6 times the measured."}, "notes": ["BoltzTraP2 interpolated the bands from 268 irreducible k-points. The sums over the Fermi surface are at 300 K, without spin–orbit coupling. The plasma frequency is Drude's, unscreened. All electrons are taken to have one mean free path λ, which isn't calculated. Correlations that make electrons heavier are left out."], "values": {"plasma_frequency_eV": 3.84, "rms_fermi_velocity_1e5_m_per_s": 5.21, "resistivity_times_mean_free_path_1e-16_ohm_m2": 18.8, "lowest_plasma_frequency_eV": 3.16, "highest_plasma_frequency_eV": 4.45, "resistivity_times_mean_free_path_along_best_axis_1e-16_ohm_m2": 14.8, "resistivity_times_mean_free_path_along_worst_axis_1e-16_ohm_m2": 27.1}, "structure": {"cell": {"a": 4.838, "b": 4.394, "c": 11.904}, "sites": [["Ba", "2a", 0, 0, 0], ["Sr", "2b", 0.5, 0, 0.2736], ["Au", "2a", 0, 0, 0.7182], ["Au", "2b", 0.5, 0, 0.5635]], "relaxed_in": "r²SCAN", "starting_structure": "a calculated one from the Alexandria database"}, "ground_state": {"method": "r²SCAN", "program": "dft", "energy_above_hull_meV_per_atom": 13, "magnetic_order": "none"}, "notes_on_the_results": {"notes": ["The plasma frequency is 4.45 eV along a, 3.81 along b and 3.16 along c, with a root mean square of 3.84. On their own k-mesh, these sums have 0.66 states per eV and atom at the Fermi level.", "The resistivity times λ is 14.8 × 10⁻¹⁶ Ω m² along a, 18.0 along b and 27.1 along c, with a harmonic mean of 18.8."]}, "run_times": {"this_property": ["r²SCAN single point with band energies, 3 runs (4 atoms, 420 k-points): from 24 s (bands at 268 k-points) to 27 s (bands at 320 k-points) on 4 vCPUs (AMD EPYC), summing to 76 s.", "BoltzTraP2, band interpolation and Boltzmann transport, 2 runs (4 atoms, 3 bands): 6 s (268 irreducible k-points) and 7 s (116 irreducible k-points) on 4 vCPUs (Intel Xeon).", "Together these used 5.9 vCPU-minutes."]}}